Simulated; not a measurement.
{"formula": "Ba2YTaO6", "space_group": "I4/m", "property": "Seebeck coefficient against doping and temperature", "of": {"carriers": "holes"}, "method": {"name": "Boltzmann equation at a constant relaxation time, on r²SCAN's bands with spin–orbit coupling", "program": "The DFT code and BoltzTraP2 26.3.1", "known_error": "In our only tests with gaps over 1 eV in r²SCAN, on three oxides and TiCoSb, whose gaps reach 2.2 eV, it fell short of all 14 measured coefficients, typically by a third."}, "notes": ["BoltzTraP2 interpolated the bands from 297 k-points that symmetry leaves distinct, and misses further points near the edges by about 1 meV.", "Each mass is that of one parabolic band with as many holes and the same conductivity or Seebeck coefficient.", "The values without an axis are for grains of all orientations side by side.", "While one sign of carrier conducts, the coefficient depends on how the relaxation time changes with energy, and not on its length. The second set of values has scattering in proportion to the density of states, which in doped crystals missed measurements by more, nearly always falling short, and sometimes had the wrong sign.", "Doping only moves the Fermi level in the static crystal's bands, which is crude at 10²¹ per cm³. Phonon drag and polarons are left out, and whether the crystal can be so doped or so heated isn't calculated.", "The remaining notes are on the crystal's structure and ground state.", "In a wide-gap oxide of Ti, V, Nb, Ta, Mo or W, the gap in r²SCAN is typically 0 to 15% below the measured edge of absorption, by our tests."], "caution": "Some of these results are doubtful; see the notes after them.", "values": {"net_doping_per_cm3": [1e+18, 1e+19, 1e+20, 1e+21], "seebeck_coefficient_microvolt_per_K": {"300 K": [774, 576, 377, 183], "600 K": [837, 638, 440, 242], "900 K": [871, 672, 474, 276]}, "seebeck_coefficient_with_scattering_by_density_of_states_microvolt_per_K": {"300 K": [753, 555, 358, 167], "600 K": [820, 621, 423, 226], "900 K": [851, 653, 454, 256]}, "seebeck_coefficient_by_axis_microvolt_per_K": {"a": {"300 K": [782, 583, 385, 191], "600 K": [844, 646, 447, 249], "900 K": [876, 678, 480, 281]}, "c": {"300 K": [763, 565, 366, 171], "600 K": [825, 627, 428, 231], "900 K": [861, 662, 464, 266]}}, "conductivity_over_relaxation_time_1e18_per_ohm_m_s": {"300 K": [0.011, 0.11, 1.1, 11], "600 K": [0.01, 0.1, 1.0, 9.9], "900 K": [0.0091, 0.091, 0.91, 9.0]}, "conductivity_over_relaxation_time_by_axis_1e18_per_ohm_m_s": {"a": {"300 K": [0.0094, 0.094, 0.94, 9.5], "600 K": [0.0093, 0.093, 0.93, 9.3], "900 K": [0.0087, 0.087, 0.87, 8.6]}, "c": {"300 K": [0.014, 0.14, 1.4, 13], "600 K": [0.011, 0.11, 1.1, 11], "900 K": [0.0099, 0.099, 0.99, 9.6]}}, "fermi_level_below_the_valence_band_top_eV": {"300 K": [-0.18, -0.12, -0.06, 0.02], "600 K": [-0.4, -0.28, -0.16, -0.03], "900 K": [-0.63, -0.45, -0.27, -0.09]}, "conductivity_mass_in_electron_masses": {"300 K": [2.6, 2.6, 2.6, 2.7], "600 K": [2.8, 2.8, 2.8, 2.9], "900 K": [3.1, 3.1, 3.1, 3.1]}, "seebeck_mass_in_electron_masses": {"300 K": [8.8, 8.8, 8.7, 8.3], "600 K": [7.1, 7.1, 7.1, 6.9], "900 K": [6.2, 6.2, 6.2, 6.0]}, "highest_power_factor_over_relaxation_time_1e10_W_per_m_K2_s": {"300 K": 35, "600 K": 58, "900 K": 68}, "doping_at_that_power_factor_per_cm3": {"300 K": 1e+21, "600 K": 1e+21, "900 K": 1e+21}, "seebeck_coefficient_at_that_power_factor_microvolt_per_K": {"300 K": 183, "600 K": 242, "900 K": 276}, "gap_of_these_bands_eV": 4.02}, "structure": {"cell": {"a": 5.965, "c": 8.48}, "sites": [["Ba", "4d", 0, 0.5, 0.25], ["Y", "2a", 0, 0, 0], ["Ta", "2b", 0, 0, 0.5], ["O", "4e", 0, 0, 0.2645], ["O", "8h", 0.2394, 0.29, 0]], "relaxed_in": "r²SCAN", "starting_structure": "a calculated one from the Materials Project"}, "ground_state": {"method": "r²SCAN", "program": "dft", "energy_above_hull_meV_per_atom": 0, "magnetic_order": "none"}, "notes_on_the_results": {"notes": ["The bands have a gap of 4.02 eV, against a gap of 4.09 eV without spin–orbit coupling.", "Within 0.3 eV of their top, the valence bands have maxima at Γ (one valley, shared by 2 bands), at the zone-boundary point k = (0, 0, 1) (one valley) and at Γ (one valley, shared by 2 bands, 0.14 eV lower). Here k is in the reciprocal axes of the conventional cell. Valleys with a barrier of under 15 meV between them count as one.", "The highest power factor is sought among the dopings of 10¹⁷ to 10²¹ per cm³ that give the coefficient the carriers' own sign, and leave the Fermi level within 0.5 eV of the gap. At 300, 600 and 900 K it is still rising at one of those limits."]}, "run_times": {"this_property": ["r²SCAN+SOC single point with band energies, 3 runs (10 atoms, 4×4×4 k-mesh): from 10 s (bands at 39 k-points) to 41 s (bands at 196 k-points) on 16 vCPUs (AMD EPYC), summing to 69 s.", "BoltzTraP2, band interpolation and Boltzmann transport (10 atoms, 13 bands, 297 irreducible k-points): 7 s on 4 vCPUs (AMD EPYC).", "BoltzTraP2, band interpolation and search for valleys (10 atoms, 13 bands, 297 irreducible k-points): 3 s on 4 vCPUs (AMD EPYC).", "Together these used 19 vCPU-minutes."]}}